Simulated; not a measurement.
{"formula": "ZnAl2TeSe3", "space_group": "P1", "property": "effective masses", "method": {"name": "r²SCAN+rVV10 without spin–orbit coupling or phonons, as the bare bands' conductivity masses, averaged over each edge's carriers at 300 K", "program": "The DFT code and BoltzTraP2 26.3.1", "known_error": "In our tests against HSE06 with spin–orbit coupling, r²SCAN's mean masses were 8% off for the electrons of 12 semiconductors and 13% off for the holes of nine, which were mostly too light."}, "notes": ["A carrier's mass is the harmonic mean over directions.", "The distance to the next band is the least at one k-point, among the states within 0.1 eV of the edge.", "Spin–orbit coupling on its heavy atoms can change the masses markedly.", "Coordinates of k are in the reciprocal axes of the conventional cell.", "The remaining notes are on the crystal's structure and ground state.", "The gap in r²SCAN+rVV10 is typically 20 to 30% too narrow, by our tests."], "caution": "Some of these results are doubtful; see the notes after them.", "structure": {"cell": {"a": 5.656, "b": 5.677, "c": 6.763, "alpha": 113.44, "beta": 113.76, "gamma": 91.06}, "sites": [["Zn", "1a", 0, 0, 0], ["Al", "1a", 0.2241, 0.7376, 0.4853], ["Al", "1a", 0.4845, 0.5175, 0.0025], ["Te", "1a", 0.618, 0.1393, 0.7199], ["Se", "1a", 0.1069, 0.6142, 0.7402], ["Se", "1a", 0.377, 0.3851, 0.2583], ["Se", "1a", 0.8605, 0.882, 0.2575]], "relaxed_in": "r²SCAN+rVV10", "starting_structure": "a calculated one from the Open Quantum Materials Database"}, "values": {"electron_mass_mₑ": 0.26, "electron_masses_by_direction_mₑ": {"at 6° from [110]": 0.18, "at 2° from [1−10]": 0.3, "at 5° from the normal to the ab plane": 0.42}, "electron_density_of_states_mass_mₑ": 0.27, "effective_density_of_conduction_states_at_300_K_per_cm3": 3.4e+18, "conduction_bottom_at": "Γ", "distance_to_the_next_conduction_band_eV": 0.36, "hole_mass_mₑ": 0.89, "hole_masses_by_direction_mₑ": {"at 10° from [110]": 0.38, "at 12° from the normal to the ab plane": 1.5, "at 6° from [1−10]": 11}, "hole_density_of_states_mass_mₑ": 2.7, "effective_density_of_valence_states_at_300_K_per_cm3": 1.1e+20, "valence_top_at": "near k = (−0.36, 0.36, 0.02)", "distance_to_the_next_valence_band_eV": 0.19}, "ground_state": {"method": "r²SCAN+rVV10", "program": "dft", "energy_above_hull_meV_per_atom": 14, "magnetic_order": "none"}, "notes_on_the_results": {"notes": ["With spin–orbit coupling the valence top is at Γ, so the holes' masses may differ from these."]}, "run_times": {"this_property": ["r²SCAN+rVV10 single point with band energies, 5 runs (7 atoms, 4×4×4 k-mesh): from 12 s (bands at 320 k-points) to 24 s (bands at 170 k-points) on 16 vCPUs, summing to 83 s.", "r²SCAN+rVV10 single point with band energies (7 atoms, 4×4×4 k-mesh, bands at 1 k-point): 11 s on 4 vCPUs (AMD EPYC).", "BoltzTraP2, band interpolation and Boltzmann transport (7 atoms, 5 bands, 690 irreducible k-points): 16 s on 4 vCPUs (AMD EPYC).", "Together these used 24 vCPU-minutes."]}}